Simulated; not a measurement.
{"formula": "MgCdS2", "space_group": "P1", "property": "Bader charges", "method": {"name": "r²SCAN, with Bader's analysis of the density", "program": "our DFT code", "known_error": "In our tests on over 100 crystals, our DFT code's and VASP's mean charges of an element differed by 0.01 e in the median, and by about 0.3 e at most, in perchlorates, where our DFT code's match a calculation with all the electrons."}, "notes": ["Sites are numbered by element in the order of the structure's list, and are given only where an element's atoms differ by 0.05 e or more.", "A Bader charge is not an oxidation state: in a salt it's usually smaller, and in an alloy it also counts how the atoms share the space.", "Our own script averages the atoms' charges, and gives any maximum of the density on a bond between two like atoms of a non-metal or metalloid to those atoms.", "The remaining notes are on the crystal's structure and ground state.", "The gap in r²SCAN is typically 20 to 30% too narrow, by our tests."], "caution": "The crystal's structure or ground state is in some doubt; see the notes after the results.", "values": {"mean_charges_e": {"Mg": 1.68, "Cd": 0.94, "S": -1.31}, "charges_of_unlike_sites_e": {"S1": -1.31, "S2": -1.32, "S3": -1.47, "S4": -1.13}, "mean_basin_volumes_Å3": {"Mg": 6.4, "Cd": 19.9, "S": 33.5}}, "structure": {"cell": {"a": 3.907, "b": 6.329, "c": 7.773, "alpha": 89.49, "beta": 76.39, "gamma": 89.11}, "sites": [["Mg", "1a", 0, 0, 0], ["Mg", "1a", 0.4588, 0.4133, 0.7128], ["Cd", "1a", 0.3243, 0.4967, 0.2467], ["Cd", "1a", 0.8779, 0.9135, 0.5434], ["S", "1a", 0.0435, 0.3019, 0.5366], ["S", "1a", 0.2883, 0.7873, 0.7396], ["S", "1a", 0.4893, 0.2387, 0.9952], ["S", "1a", 0.8219, 0.7585, 0.25]], "relaxed_in": "r²SCAN", "starting_structure": "a calculated one from the Alexandria database"}, "ground_state": {"method": "r²SCAN", "program": "our DFT code", "energy_above_hull_meV_per_atom": 76, "magnetic_order": "none"}, "notes_on_the_results": {"notes": ["The remaining notes are on the crystal's structure and ground state.", "Another structure of this formula, one built by analogy in space group P-4m2, lies 59 meV per atom below the crystal."]}, "run_times": {"this_property": ["Our DFT code, r²SCAN single point with Bader charges (8 atoms, 192 k-points): 25 s on 4 vCPUs (AMD EPYC)."]}}